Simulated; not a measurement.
{"formula": "Ti15TaO32", "space_group": "P-4m2", "property": "surface energy and work function", "of": {"face": "(1 0 0)", "terminations": ["Ti4O8, with Ti4O8 at 1.89 Å and Ti3TaO8 at 3.80 Å beneath it as cut", "Ti4O8, with Ti3TaO8 at 1.91 Å beneath it as cut"]}, "method": {"name": "r²SCAN+U (U = 1.4 eV on Ti) on a slab", "program": "dft", "known_error": "In our r²SCAN tests, work functions were 0.2 eV too low on average and up to 0.7 (37 faces of 16 crystals), and five elements' mean surface energies within 21% of measurement; compounds' are untested. No slab in those tests had a U."}, "notes": ["The surface stress is rough: in our test on one face of a metal, it went from 0.8 to 1.9 N/m with the mesh and the thickness.", "The cut breaks 11.0 Ti–O (1.92 to 1.95 Å) bonds per nm², for the two new faces together.", "The slab's two sides differ, so its energy and stress are their means, and any pair of numbers is in the order of the terminations.", "With a U, the d or f electrons at a face may have several states, and no other was sought.", "The slab is bare and stoichiometric. A learned potential (PET-OMat) chose its cut and starting positions, from which r²SCAN+U relaxed it, with its middle held. A reconstruction may have been missed, and no other thickness was tried.", "The values leave out spin–orbit coupling."], "caution": "The crystal's structure or ground state is in some doubt; see the notes after the results.", "structure": {"cell": {"a": 7.603, "c": 9.606}, "sites": [["Ti", "1a", 0, 0, 0], ["Ti", "2g", 0, 0.5, 0.0017], ["Ti", "4i", 0.2478, 0.2478, 0.5], ["Ti", "4j", 0.2492, 0, 0.7506], ["Ti", "4k", 0.2456, 0.5, 0.7428], ["Ta", "1b", 0.5, 0.5, 0], ["O", "2e", 0, 0, 0.207], ["O", "2f", 0.5, 0.5, 0.2091], ["O", "2g", 0, 0.5, 0.2064], ["O", "2g", 0, 0.5, 0.7915], ["O", "4j", 0.2495, 0, 0.5425], ["O", "4j", 0.2504, 0, 0.9575], ["O", "4k", 0.2491, 0.5, 0.9565], ["O", "4k", 0.2489, 0.5, 0.5418], ["O", "8l", 0.2498, 0.2497, 0.7068]], "relaxed_in": "r²SCAN+U (U = 1.4 eV on Ti)", "starting_structure": "a guess, made by putting other elements into another crystal's structure, and relaxing or resizing it with learned potentials", "slab": {"atoms": 96, "thickness_A": 15.2, "surface_cell": {"a": 7.6, "b": 9.61, "gamma": 90.0}}}, "values": {"mean_surface_energy_J_per_m2": 0.91, "work_function_eV": [4.06, 3.94], "mean_tensile_surface_stress_averaged_over_directions_N_per_m": 2.1, "outer_atoms_move_out_from_slab_middle_A": [{"Ti": -0.09, "O": {"least": -0.01, "greatest": 0.23}}, {"O": {"least": -0.02, "greatest": 0.23}, "Ti": -0.12}]}, "ground_state": {"method": "r²SCAN+U", "program": "dft", "energy_above_hull_meV_per_atom": 1, "magnetic_order": "none"}, "notes_on_the_results": {"notes": ["Another cut of this face gives 0.95 J/m², as the mean of its two sides.", "The remaining notes are on the crystal's structure and ground state.", "The ground state's Fermi level lies about 0.4 eV above a gap of about 2.8 eV, with 1 electron between them for every 48 atoms. A functional without exact exchange, or a high symmetry, can spread out a carrier that the real crystal traps.", "The crystal comes out as a metal with its U, which suits insulators: a U favours moments, and an order of charges or orbitals that would open a gap can be missed."]}, "run_times": {"this_property": ["The learned potential PET-OMat, first guess at the structure, which DFT may not use (48 atoms): 13 s on 4 vCPUs (AMD EPYC).", "The learned potential PET-OMat, screening and relaxations of candidate slabs, 4 runs: from 94 s (at most 112 atoms, 1 face) to 6.8 min (at most 200 atoms, 8 faces) on 16 vCPUs (Intel Xeon), summing to 13 min.", "r²SCAN+U relaxation in a fixed cell, 4 runs (cell with vacuum): from 19 min (96 atoms, 20 k-points, 5 steps) to 53 min (144 atoms, 10 k-points, 6 steps) on 32 vCPUs, summing to 2.2 h.", "r²SCAN+U relaxation in a fixed cell (96 atoms, 25 k-points, cell with vacuum, 9 steps): 28 min on 16 vCPUs (AMD EPYC).", "r²SCAN+U single point, 6 runs: from 4.3 min (48 atoms, 456 k-points) to 22 min (96 atoms, 64 k-points, cell with vacuum) on 32 vCPUs, summing to 83 min.", "r²SCAN+U single point, 2 runs (48 atoms): 93 s (448 k-points) and 7.2 min (432 k-points) on 16 vCPUs (AMD EPYC).", "Together these used 129 vCPU-hours.", "These runs were for 5 cuts of its faces together."]}}